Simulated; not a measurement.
{"defect": "a vacancy of O", "passivant": "2 H", "place": "6.1 Å into the amorphous HfO₂ from interface 1, monolayer MoS₂ under amorphous HfO₂", "stack": "amorphous HfO₂ on monolayer MoS₂", "series": ["the passivants of one O vacancy (at O159, a vacancy of O) in a stack of amorphous HfO₂ on monolayer MoS₂, by the passivant", "2 H at the O vacancy of amorphous HfO₂ in a stack of amorphous HfO₂ on monolayer MoS₂, by its depth at interface 1, monolayer MoS₂ under amorphous HfO₂"], "model": "The clean cell has 198 atoms and is 12.7 × 11.0 Å in the plane. It repeats 6 Å of monolayer MoS₂ and 13 Å of amorphous HfO₂, with no vacuum. The periodic stack alternates unstrained monolayer MoS₂ with amorphous HfO₂, whose outermost O atoms are 11 Å apart, across van der Waals gaps. One S atom has a weak bond of 2.9 Å to an exposed Hf. The oxide's faces have 2.9 hydroxyl groups per nm². The oxide was melted and quenched alone, between flat walls, on the learned potential NEP89, and then annealed on the learned potential PET-MAD, while a restraint kept the film from polarising along the normal. This one was chosen from 8 that r²SCAN+rVV10 relaxed, by their energies, gaps, built-in fields and odd coordinations. r²SCAN+rVV10 aged it by keeping whichever of 252 local disturbances lowered it without ordering the glass further, and relaxed its atoms and its period. It is one model of many possible local structures.", "method": "Plane-wave PAW DFT in our DFT code, with waves that fade out about a cutoff of 510 eV and end at 561, the one k-point (¼, ¼, ¼) and 0.01 eV of Gaussian smearing. The meta-GGA r²SCAN and the screened hybrid HSE06 each relaxed all the atoms, at a fixed lattice. In this stack r²SCAN has rVV10 and HSE06 has D3(BJ), and the others have no dispersion. In the model that corrects for periodic images, the sheet has its bulk crystal's permittivities over one layer's spacing, and a further 0.6 Å of vacuum, with smoothed edges, parts it from the insulator on each side. That width was fitted to the far atoms' potentials in 58 charged states of such stacks with glasses, and in five with h-BN. The learned potential PET-MAD, which knows no charge, relaxed 36 starts of the bare defect and 102 with the passivant, and proposed their forms. Rough neutral single points, and then the relaxed states' orbitals, suggested which charges could be stable with the Fermi level between about -0.9 and 3.7 eV on HSE06's scale below. No charge past ±4 was tried, nor past ±2 in a cell that differs from the clean one only by an O atom or an added H. r²SCAN relaxed the likeliest forms, and any that were built by rule, with the charge +2 or 0 when bare and +4, +2 or 0 with the passivant. In each charge that the bare defect or the passivated one held, it also relaxed any new form among the lowest two that another learned potential found from those forms and 32 or more distortions. For the bare and the passivated defect that search had two rounds, whose starts and forms are counted together, repeats included. The second had more and other distortions, and handed up to twice as many forms to r²SCAN. HSE06 relaxed the lowest of them, and further starts. Each charge's lowest state was then solved again with a free spin and a search for lower electronic states. A charge counts only if it stays at the defect, and its periodic images are removed by this study's own solution of Komsa and Pasquarello's model for layered dielectrics. The single points are only of the charges that HSE06 holds. So small a cell can't show a shallow level. A layer's band edges are calculated apart, in the same functional on a k-mesh, and lined up by the potential at its inner atoms. They are the bulk material's, and lack a thin layer's confinement, though a monolayer's are those of the lone sheet. A crystal's have r²SCAN's shift from spin–orbit coupling, which nothing else has, and a glass's lie in the tails of its bands. No energy has vibrations or temperature.", "known_errors": "Against 10 measured activation energies of H₂'s reaction with dangling bonds and of the H's loss, with zero-point terms, HSE06 was 0.35 eV off on average (16% of their size). That missed our marks, but beat predicting no change between like cases. The others' mean misses were: HISS 0.36 eV (17%), r²SCAN 0.39 eV (18%). At the Si and Ge of a channel, its barriers counted from H₂ in the gas were on average 0.33 eV too low (21%), and its energies to free an H atom 0.48 eV too high (18%). Some of the measured barriers count from H₂ dissolved in the oxide, which could move that first error by 0.1 eV (6%) either way. Those are all in Si, SiGe, SiC or SiO₂, and no other material's, passivant's or step's energy was checked. r²SCAN's anharmonic X–H stretches were on average 2.6% from 12 measured ones, some of them on free surfaces. That failed our check, as it did no better between like cases than predicting no change. Against 10 measured levels of dangling bonds at Si and SiC under SiO₂, HSE06 was 0.58 eV off on average (28% of the gap). That failed our check, as it did no better between like cases than predicting no change. On Si its +1/0 levels were on average 0.31 eV too low (28%), and its 0/−1 levels 0.13 eV too high (12%). On SiC those of a C adatom over a second-layer C, which may not be the measured centre, were 2.01 eV too high (62%). Against 46 measured levels of main-group defects in bulk crystals, placed in the middle of such stacks' channels, HSE06 gave a value for 43, and was 0.13 eV off on average (7% of the gap). That missed our marks, but beat predicting no change between like cases. Against 24 measured levels of transition metals placed likewise, HSE06 was 0.18 eV off on average (13% of the gap). That passed our check. Against 9 measured levels in insulators, which are less surely assigned, HSE06 gave a value for 7, and was 0.54 eV off on average (8% of the insulator's calculated gap), mostly too low. That missed our marks, but beat predicting no change between like cases. Against 36 measured valence offsets at insulators, HSE06 was 0.73 eV off on average (36% of their size), mostly too low. That missed our marks, but beat predicting no change between like cases. HSE06's isotropic hyperfine couplings were a median of 22% from 9 measured ones. That missed our marks, but beat predicting no change between like cases. A 4×4 k-mesh moved r²SCAN's formation energies of seven defects by up to 0.03 eV (about 1%) in a stack on Si that is 12 Å wide, and a Si vacancy's by 0.18 eV (about 5%) in one of 11 Å. The search for forms had one round unless the method says two, and it can miss a lower one, above all in a glass. After one round, a harder search put some charge over 0.1 eV lower in r²SCAN in 18 of 70 random defects, by 0.55 eV on average (19% of those formation energies) and up to 1.3. After two, a third round did so in 8 of 50 others, by 0.47 eV on average (23% of those formation energies) and up to 1.0. A state with fewer than two unpaired electrons had our DFT code's light search for lower electronic states, and its standard one lowered none of 180 such states. In 139 defects, VASP's r²SCAN levels on the same structures differed by 0.02 eV on average (0.8% of the first layer's HSE06 gap). In 73 cases drawn at random, a wider search from another seed found a passivated form over 0.1 eV lower in r²SCAN for 21, by up to 3.44 eV (74% of its binding energy). In 69 cases, VASP's r²SCAN binding energy on the same structures differed by 0.03 eV on average (0.5%).", "notes": ["In HSE06's charge +4 the passivant has left the vacancy's neighbours, and bonds only to O119 and O186. That charge's energies and levels are those of the open vacancy with the passivant beside it.", "The lone interstitial: In HSE06's charge +1 it brings the new bond O119–H199.", "Bare: In charge +2 the atoms ended in different forms in HSE06 and r²SCAN, so part of their difference is one of structure.", "Bare: In HSE06's charge +2 the stack has rebonded well beyond the defect, and an atom over 5 Å away has moved by over 1 Å. Its energy and levels include that rearrangement.", "Bare: No vacancy was annealed. An ionic glass can close up around an ionised one, so charge +2 may reach lower forms, which would raise its levels. In two bulk cells of amorphous IGZO, anneals gained 0.5 to 0.9 eV, though much of that may have been the glass's own ageing.", "Bare: None of the other charges that were tried gave HSE06 a deep level in that range. This cell can't show a shallow level.", "Bare: The defect may have further levels in its own layer's wider gap, since a charge whose orbital lies in the bands of monolayer MoS₂ can't be kept on it here.", "With the passivant: The defect may have further levels in its own layer's wider gap, since a charge whose orbital lies in the bands of monolayer MoS₂ can't be kept on it here.", "Bare: In HSE06's charge +2 the atoms that have moved or rebonded reach nearly or right across the cell, so that form may need its own periodic images. "], "conventions": "Edges, levels and orbitals count from each functional's own valence edge of monolayer MoS₂, where that layer comes nearest to the bare defect, though a lone interstitial inside that layer counts from the edge at its own place. A built-in field makes that edge vary with depth, which moves any energy that changes the charge. A binding energy is what it takes to remove the passivant, and a reaction energy is negative where passivation gives energy off. An energy at an edge or at mid-gap has the Fermi level there in monolayer MoS₂, and each defect in its lowest held charge. Atoms keep their numbers in the clean stack, added ones follow those, and z runs across the layers. Each near atom is at its periodic image nearest the defect, so a bond may cross the cell's edge. An IAO charge is an atom's charge in our DFT code's intrinsic atomic orbitals.", "band_edges_eV": {"HSE06": {"monolayer MoS₂": {"valence": 0.0, "conduction": 2.12}, "amorphous HfO₂": {"valence": -0.86, "conduction": 4.69}}, "HISS": {"monolayer MoS₂": {"valence": 0.0, "conduction": 2.14}, "amorphous HfO₂": {"valence": -1.29, "conduction": 5.07}}, "TASK": {"monolayer MoS₂": {"valence": 0.0, "conduction": 1.76}, "amorphous HfO₂": {"valence": -0.39, "conduction": 4.93}}, "r²SCAN": {"monolayer MoS₂": {"valence": 0.0, "conduction": 1.73}, "amorphous HfO₂": {"valence": -0.46, "conduction": 3.96}}}, "binding_energy_eV": {"against 2 free H atoms": {"with both in charge +2": {"HSE06": 5.37, "HISS": 5.28, "r²SCAN": 5.49}, "at the valence edge": {"HSE06": 8.64, "HISS": 8.79, "r²SCAN": 7.93}, "at mid-gap": {"HSE06": 6.52, "HISS": 6.64, "r²SCAN": 6.2}, "at the conduction edge": {"HSE06": 5.37, "HISS": 5.28, "r²SCAN": 5.49}}, "against 2 separate atoms of interstitial H, as found at one place 5.4 Å into the amorphous HfO₂": {"at the valence edge, where HSE06 gives that the charge +1": {"HSE06": -1.25, "r²SCAN": -1.1}, "at mid-gap, where HSE06 gives that the charge +1": {"HSE06": -1.25, "r²SCAN": -1.1}, "at the conduction edge, where HSE06 gives that the charge +1": {"HSE06": -0.28, "r²SCAN": -0.08}}}, "reaction_energy_at_mid-gap_eV": {"exchanging atoms with H₂ molecules": {"HSE06": -1.99, "HISS": -2.12, "r²SCAN": -1.53}}, "effect on the gap of monolayer MoS₂": {"bare, it has the charge +2 across the gap, as a fixed charge or an ionised donor; with the passivant, it has a deep level in the gap, but in charge +4 the passivant has left the vacancy": ["HSE06", "HISS", "TASK", "r²SCAN"]}, "lowest_held_charges_as_the_Fermi_level_rises_through_that_gap": {"bare": {"HSE06": ["+2"], "HISS": ["+2"], "TASK": ["+2"], "r²SCAN": ["+2"]}, "passivated": {"HSE06": ["+4", "+2"], "HISS": ["+4", "+2"], "TASK": ["+4", "+2"], "r²SCAN": ["+4", "+2"]}}, "charge_transition_levels_eV": {"bare": "No deep level was found.", "passivated": {"+4/+2": {"HSE06": 1.63, "HISS": 1.75, "TASK": 1.54, "r²SCAN": 1.22}}}, "agreement_of_the_functionals": {"spread_of_the_binding_energy_at_mid-gap": "0.44 eV, or 7% of HSE06's binding energy", "all_give_the_reaction_with_the_elements_one_sign": true}, "bare_at_mid-gap_in_HSE06": [{"charge": "+2", "net_spin_moment_mu_B": 0, "atoms": [{"atom": "Hf88", "bonds_angstrom": {"O120": 2.049, "O176": 2.081, "O180": 2.097, "O100": 2.12, "O110": 2.17, "O104": 2.227}, "iao_charge": 1.6, "iao_charge_in_the_clean_stack": 1.54}, {"atom": "Hf52", "bonds_angstrom": {"O95": 2.037, "O108": 2.087, "O174": 2.092, "O143": 2.133, "O168": 2.137, "O186": 2.14}, "iao_charge": 1.57, "iao_charge_in_the_clean_stack": 1.61}, {"atom": "Hf71", "bonds_angstrom": {"O150": 2.042, "O185": 2.088, "O151": 2.094, "O179": 2.099, "O111": 2.117, "O104": 2.126}, "iao_charge": 1.55, "iao_charge_in_the_clean_stack": 1.58}, {"atom": "Hf49", "bonds_angstrom": {"O131": 2.008, "O96": 2.052, "O115": 2.124, "O109": 2.141, "O152": 2.141, "O134": 2.171}, "iao_charge": 1.61, "iao_charge_in_the_clean_stack": 1.61}, {"atom": "O189", "bonds_angstrom": {"H196": 0.96, "Hf82": 2.128, "Hf81": 2.138}, "bond_angles_degrees": [99.8, 110.0, 125.2], "iao_charge": -0.76, "iao_charge_in_the_clean_stack": -0.79}, {"atom": "Hf59", "bonds_angstrom": {"O99": 1.956, "O120": 2.045, "O167": 2.066, "O113": 2.093, "O132": 2.139, "O155": 2.34}, "iao_charge": 1.56, "iao_charge_in_the_clean_stack": 1.55}, {"atom": "O180", "bonds_angstrom": {"Hf88": 2.097, "Hf93": 2.133, "Hf56": 2.146, "Hf84": 2.418}, "bond_angles_degrees": [89.1, 99.5, 100.0, 107.3, 108.8, 147.0], "iao_charge": -0.78, "iao_charge_in_the_clean_stack": -0.82}, {"atom": "Hf65", "bonds_angstrom": {"O107": 2.022, "O117": 2.058, "O171": 2.119, "O123": 2.148, "O174": 2.161, "O186": 2.177, "O151": 2.345}, "iao_charge": 1.55, "iao_charge_in_the_clean_stack": 1.53}], "distances_across_the_defect_angstrom": {"Hf88–Hf71": 3.63, "Hf88–Hf52": 4.86, "Hf52–Hf71": 4.91}, "new_bonds_angstrom": {"Hf52–O143": 2.13, "Hf71–O104": 2.13, "Hf71–O111": 2.12, "Hf80–O147": 2.24, "Hf84–O180": 2.42, "Hf86–O106": 2.69, "Hf93–O130": 2.3}, "broken_bonds_angstrom": {"Hf49–O189": 3.44, "Hf59–O180": 3.53, "Hf65–O182": 3.19, "Hf71–O107": 3.5, "Hf71–O186": 3.18, "Hf79–O120": 3.21, "Hf81–O96": 2.86, "Hf82–O136": 3.57}, "largest_move_of_a_host_atom_angstrom": {"within 5 Å": 1.06, "beyond": 1.26}, "included_correction_for_periodic_images_eV": 0.16}], "passivated_in_HSE06": [{"charge": "+4", "net_spin_moment_mu_B": 0, "atoms": [{"atom": "H199", "bonds_angstrom": {"O119": 0.987}, "iao_charge": 0.38}, {"atom": "H200", "bonds_angstrom": {"O186": 0.972}, "iao_charge": 0.38}, {"atom": "Hf88", "bonds_angstrom": {"O120": 2.04, "O176": 2.063, "O110": 2.107, "O180": 2.119, "O100": 2.131, "O104": 2.314}, "iao_charge": 1.59, "iao_charge_in_the_clean_stack": 1.54}, {"atom": "Hf52", "bonds_angstrom": {"O95": 2.004, "O174": 2.045, "O168": 2.103, "O108": 2.107, "O143": 2.125, "O186": 2.285}, "iao_charge": 1.6, "iao_charge_in_the_clean_stack": 1.61}, {"atom": "Hf71", "bonds_angstrom": {"O150": 2.055, "O185": 2.076, "O179": 2.079, "O111": 2.219, "O151": 2.221, "O186": 2.272, "O104": 2.315}, "iao_charge": 1.59, "iao_charge_in_the_clean_stack": 1.58}, {"atom": "Hf59", "bonds_angstrom": {"O99": 1.951, "O113": 2.064, "O167": 2.075, "O120": 2.079, "O132": 2.177, "O155": 2.415}, "iao_charge": 1.59, "iao_charge_in_the_clean_stack": 1.55}, {"atom": "O180", "bonds_angstrom": {"Hf56": 2.064, "Hf93": 2.066, "Hf88": 2.119}, "bond_angles_degrees": [96.4, 105.1, 157.9], "iao_charge": -0.76, "iao_charge_in_the_clean_stack": -0.82}, {"atom": "Hf65", "bonds_angstrom": {"O174": 2.01, "O117": 2.014, "O171": 2.037, "O107": 2.074, "O151": 2.141, "O123": 2.165}, "iao_charge": 1.54, "iao_charge_in_the_clean_stack": 1.53}], "distances_across_the_defect_angstrom": {"Hf88–Hf71": 3.6, "Hf52–Hf71": 4.51, "Hf88–Hf52": 4.59}, "new_bonds_angstrom": {"Hf52–O143": 2.12, "Hf69–O95": 2.51, "Hf71–O104": 2.32, "Hf71–O111": 2.22, "Hf91–O174": 2.83, "Hf92–O145": 2.41, "O119–H199": 0.99, "O186–H200": 0.97}, "broken_bonds_angstrom": {"Hf59–O180": 3.07, "Hf65–O182": 2.94, "Hf65–O186": 3.15, "Hf71–O107": 3.38, "Hf91–O186": 3.22, "Hf92–O174": 3.62}, "largest_move_of_a_host_atom_angstrom": {"within 5 Å": 1.39, "beyond": 0.69}, "included_correction_for_periodic_images_eV": 0.63, "near_atoms_angstrom": {"H200": [-0.4, -0.36, 0.18], "O186": [-0.58, 0.6, 0.19], "O104": [2.05, -0.29, 0.47], "Hf71": [0.84, 1.08, 1.9], "O110": [1.45, -0.3, -2.15], "Hf52": [-1.92, 0.73, -1.66], "O130": [-0.17, -2.59, 0.47], "O185": [0.26, -0.81, 2.52], "O108": [-2.72, -0.9, -0.58], "Hf88": [2.63, 1.18, -1.22], "Hf72": [1.37, -2.35, 1.79], "O179": [1.6, 2.76, 0.94], "H199": [-1.67, -2.6, 1.44], "Hf93": [2.52, -1.94, -1.36], "O168": [-0.83, 2.31, -2.52], "O174": [-3.06, 1.79, -0.34], "O107": [-0.75, 3.5, 0.15], "O151": [-0.79, 2.47, 2.49], "O95": [-1.48, -0.01, -3.47], "Hf65": [-2.44, 2.92, 1.2], "Hf86": [-0.55, -3.92, -0.93], "O100": [1.96, 3.09, -1.88], "O119": [-2.6, -2.67, 1.76], "O111": [2.92, 1.36, 2.61], "O150": [0.84, 1.24, 3.95], "O180": [3.96, -0.46, -1.43], "O176": [3.96, 1.55, 0.31], "Hf58": [0.11, 3.94, -1.64], "O123": [-3.48, 1.38, 2.33], "O120": [3.2, 1.22, -3.18], "O143": [-3.71, 1.18, -2.69], "O145": [-2.64, -4.07, -0.41], "O171": [-3.1, 4.56, 0.19], "O106": [-0.95, -5.1, 1.92], "O117": [-3.06, 4.28, 2.56], "Hf56": [5.76, -1.47, -1.48], "O113": [5.69, 2.37, -1.61], "Hf59": [5.25, 1.48, -3.42], "O132": [-6.16, 0.2, -2.22], "O155": [4.43, -0.14, -5.01], "O167": [4.62, 3.46, -3.56], "O99": [-5.93, 2.06, -4.51]}}, {"charge": "+2", "net_spin_moment_mu_B": 0, "atoms": [{"atom": "H199", "bonds_angstrom": {"O130": 0.985}, "iao_charge": 0.38}, {"atom": "H200", "bonds_angstrom": {"Hf88": 2.009, "Hf71": 2.068}, "bond_angles_degrees": [134.1], "iao_charge": -0.33}, {"atom": "Hf88", "bonds_angstrom": {"H200": 2.009, "O176": 2.046, "O120": 2.096, "O110": 2.107, "O100": 2.128, "O180": 2.217, "O104": 2.316}, "iao_charge": 1.48, "iao_charge_in_the_clean_stack": 1.54}, {"atom": "Hf52", "bonds_angstrom": {"O95": 2.009, "O108": 2.074, "O143": 2.088, "O174": 2.096, "O168": 2.133, "O186": 2.317}, "iao_charge": 1.57, "iao_charge_in_the_clean_stack": 1.61}, {"atom": "Hf71", "bonds_angstrom": {"O179": 2.033, "O151": 2.052, "H200": 2.068, "O185": 2.114, "O186": 2.117, "O150": 2.187, "O107": 2.517}, "iao_charge": 1.53, "iao_charge_in_the_clean_stack": 1.58}], "distances_across_the_defect_angstrom": {"Hf88–Hf71": 3.75, "Hf52–Hf71": 4.0, "Hf88–Hf52": 4.57}, "new_bonds_angstrom": {"Hf52–O143": 2.09, "Hf71–H200": 2.07, "Hf88–H200": 2.01, "O130–H199": 0.98}, "largest_move_of_a_host_atom_angstrom": {"within 5 Å": 0.58, "beyond": 0.23}, "included_correction_for_periodic_images_eV": 0.16}], "hydrogen's_vibrations_in_r²SCAN": {"charge": "+4", "stretches_with_only_that_bond's_atoms_moving_per_cm": [{"bond": "O186–H200", "length_angstrom": 0.978, "with_H": {"harmonic": 3546, "anharmonic_fundamental": 3343}, "with_D": {"harmonic": 2582, "anharmonic_fundamental": 2474}}], "harmonic_modes_of_its_H_with_all_other_atoms_held_per_cm": [599, 885, 1071, 1099, 3066, 3447], "their_zero_point_energy_eV": {"H": 0.63, "D": 0.446}}, "higher_forms_with_the_passivant": {"charge +4": {"HSE06": [{"eV_higher": 0.12, "net_spin_moment_mu_B": 0, "new_bonds_angstrom": {"Hf52–O143": 2.13, "Hf69–O95": 2.56, "Hf71–O104": 2.62, "Hf71–O111": 2.2, "Hf92–O145": 2.49, "O130–H199": 0.99, "O186–H200": 0.97}, "broken_bonds_angstrom": {"Hf59–O180": 2.91, "Hf65–O182": 2.88, "Hf65–O186": 3.26, "Hf71–O107": 3.33, "Hf91–O186": 3.42, "Hf92–O174": 3.51}}], "r²SCAN": [{"eV_higher": 0.09, "net_spin_moment_mu_B": 0, "new_bonds_angstrom": {"Hf69–O95": 2.53, "Hf71–O104": 2.63, "Hf71–O111": 2.2, "Hf92–O145": 2.51, "O130–H199": 0.99, "O186–H200": 0.97}, "broken_bonds_angstrom": {"Hf59–O180": 2.84, "Hf65–O182": 2.9, "Hf65–O186": 3.26, "Hf71–O107": 3.35, "Hf91–O186": 3.44, "Hf92–O174": 3.49}}, {"eV_higher": 0.27, "net_spin_moment_mu_B": 0, "new_bonds_angstrom": {"Hf71–O104": 2.39, "Hf71–O111": 2.2, "Hf80–O147": 2.55, "Hf88–O179": 2.78, "Hf92–O145": 2.51, "O124–H199": 0.98, "O186–H200": 0.98}, "broken_bonds_angstrom": {"Hf59–O180": 3.0, "Hf65–O182": 2.91, "Hf65–O186": 3.2, "Hf71–O107": 3.38, "Hf91–O186": 3.25, "Hf92–O174": 3.39}}]}, "charge +2": {"HSE06": [{"eV_higher": 0.17, "net_spin_moment_mu_B": 0, "new_bonds_angstrom": {"Hf52–O143": 2.04, "Hf69–O95": 2.66, "Hf71–H200": 2.13, "Hf77–O160": 2.36, "Hf88–H200": 2.05, "O95–H199": 0.99}, "broken_bonds_angstrom": {"Hf74–O143": 3.29, "Hf75–O95": 3.12}}], "r²SCAN": [{"eV_higher": 0.12, "net_spin_moment_mu_B": 0, "new_bonds_angstrom": {"Hf69–O95": 2.64, "Hf71–H200": 2.14, "Hf77–O160": 2.35, "Hf88–H200": 2.06, "O95–H199": 0.99}, "broken_bonds_angstrom": {"Hf74–O143": 3.3, "Hf75–O95": 3.12}}, {"eV_higher": 0.36, "net_spin_moment_mu_B": 0, "new_bonds_angstrom": {"Hf53–O180": 2.75, "Hf53–H199": 2.46, "Hf71–H200": 2.07, "Hf88–H200": 1.99, "O124–H199": 0.98}}, {"eV_higher": 0.62, "net_spin_moment_mu_B": 0, "new_bonds_angstrom": {"Hf71–H200": 2.11, "Hf88–H200": 2.0, "O110–H199": 0.98}}, {"eV_higher": 1.01, "net_spin_moment_mu_B": 0, "new_bonds_angstrom": {"Hf69–O95": 2.61, "Hf71–H200": 2.06, "Hf88–H200": 1.95, "O186–H199": 0.99}, "broken_bonds_angstrom": {"Hf65–O186": 3.13, "Hf92–O174": 3.19}}]}}, "charges_tried_and_not_held_with_the_passivant": {"r²SCAN": {"0": "an electron lay in the stack's own empty states, wholly or in part"}}, "run_times": ["r²SCAN relaxation in our DFT code, 43 runs (197 to 199 atoms): 98 to 1,332 s each on 16 vCPUs (AMD EPYC, Intel Xeon).", "search of the defect's forms with the learned potential PET-MAD, 6 runs (197 to 199 atoms): 212 to 496 s each on 16 vCPUs (AMD EPYC, Intel Xeon).", "r²SCAN single point with a search for lower states in our DFT code, 4 runs (197 to 199 atoms): 279 to 899 s each on 16 vCPUs (AMD EPYC, Intel Xeon).", "r²SCAN rough single points on the proposed forms in our DFT code, 18 runs (197 to 199 atoms): 38 to 224 s each on 16 vCPUs (AMD EPYC, AMD EPYC 9755, Intel Xeon, Intel Xeon 6975P-C).", "relaxations with a learned potential, and not DFT, 13 runs (197 to 199 atoms): 4 to 23 s each on one shared H100.", "HSE06 relaxation in our DFT code, 11 runs (197 to 199 atoms): 401 to 5,177 s each on 16 vCPUs (AMD EPYC, AMD EPYC 9755, Intel Xeon).", "HSE06 single point with a search for lower states in our DFT code, 3 runs (197 to 199 atoms): 51 to 58 s each on one H200.", "HSE06 relaxation in our DFT code (197 atoms): 27 s on one H200.", "HISS single point with a search for lower states in our DFT code (197 atoms): 76 s on one H200.", "HISS single point with a search for lower states in our DFT code, 3 runs (198 to 199 atoms): 92 to 131 s each on one H100.", "TASK single point with a search for lower states in our DFT code, 2 runs (197 to 198 atoms): 451 to 560 s each on 16 vCPUs (AMD EPYC).", "r²SCAN relaxation in our DFT code, 24 runs (198 to 199 atoms): 15 to 31 s each on one H100.", "r²SCAN single point with a search for lower states in our DFT code, 6 runs (199 atoms): 24 to 34 s each on one H100.", "HSE06 relaxation in our DFT code, 4 runs (199 atoms): 23 to 33 s each on one H100.", "HSE06 single point with a search for lower states in our DFT code, 2 runs (199 atoms): 55 to 59 s each on one H100.", "TASK single point with a search for lower states in our DFT code, 2 runs (199 atoms): 27 to 29 s each on one H100.", "r²SCAN displacements of hydrogen in our DFT code (199 atoms): 1,057 s on 16 vCPUs (Intel Xeon 6975P-C).", "HSE06 single point with a search for lower states in our DFT code (199 atoms): 1,641 s on 32 vCPUs (AMD EPYC)."]}